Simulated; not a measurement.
{"property": "hyperfine couplings of a paramagnetic defect, as ESR and ENDOR would see them", "host": "α-quartz SiO₂", "formula": "SiO2", "defect": "N on a site of O", "symbol": "N_O", "charge": 0, "spin_S": "1/2", "method": "Every coupling is calculated by DFT, and not measured, in the plane-wave PAW program VASP 6.6.1 (a patched build), with the tensors as in Szász, Hornos, Marsman and Gali (Phys. Rev. B 88, 075202). Each is under its method's name: the screened hybrid HSE06; DD-PBE0, an unscreened hybrid with a share of 1/ε∞ = 0.417 of exact exchange (with ε∞ from r²SCAN in our DFT code); the meta-GGA r²SCAN; or the GGA PBEsol. With less exact exchange a trapped carrier tends to spread further. The cell has 144 sites, on r²SCAN's lattice from our DFT code, with the Γ point alone, a cutoff of 400 eV and the PAW files N, O and Si_GW. The starting structure and the spin came from an earlier search over sites, shapes and spins, in r²SCAN and HSE06 in our DFT code. HSE06 relaxed it at that spin, aiming at forces under 0.05 eV/Å. Each method was then made self-consistent at that one structure and spin, from HSE06's orbitals. The contact term includes VASP's perturbative term for the core's polarisation at N and O, which VASP finds with a GGA's potential in every method. It leaves out the frozen core's polarisation at Si. The calculation is scalar-relativistic, with no spin–orbit coupling, and so has no g shift and no orbital term. It has no vibrations either. Nuclear spins, moments and abundances are from EasySpin's table, after Stone (IAEA INDC(NDS)-0658 and 0650).", "lab_check": "For nuclei other than transition-metal guests' own, the method passed its check against 73 measured couplings of 45 centres: HSE06's median error in a coupling's size was 7%, with 65 within 30%. DD-PBE0's was 7%, r²SCAN's 10% and PBEsol's 19%. HSE06's median error in 16 measured quadrupole couplings' sizes was 8%, and 58 of 71 centres had the point group of their source's model. Signs weren't checked, and many of the measured values were read from abstracts or from others' tables. Another 8 measured centres have no finished calculation.", "known_error": "In tests in HSE06 on a few centres, the largest coupling of the atom with the most spin changed by up to 7% in a cell twice as large (5 centres, in SiC, AlN, Si₃N₄ and HfO₂), by up to 3% with a higher cutoff and finer grids (9 centres), and by under 1% when relaxed further (10). In the first two of those tests, weaker couplings changed by up to 11% and 6%. All of those were at the Γ point. For five more centres in smaller cells of InGaZnO₄, In₂O₃ and ZnO, three of them at a mean-value point, the higher cutoff and finer grids changed none by over 4%. In narrower gaps the spin reaches further, and the errors are larger: for Se⁺ in Si, in PBEsol, 512 sites on a mesh changed the nearest Si's coupling by about 20%, and a weaker one by over a factor of two. Each PAW file was tested on a few small radicals or free ions, against all-electron X2C in PySCF in the same functional, with the coupling's operator by our own code. Each isotope below has VASP's error in a for the worst test with s-like spin, and for the worst with pure p or d spin, whose a comes from polarisation alone, where there was such a test. Those errors are percentages of the all-electron HSE06 value, and a positive one lies on the side away from zero. With p or d spin, much of r²SCAN's and PBEsol's difference from HSE06 in a is this error in the core's treatment, so b and the atoms' spins compare the functionals more fairly. The field gradients weren't tested in that way. Quadrupole couplings of B, Zn, Ga, Ge and In may be somewhat off. Searching 61 defects again, with three times the random moves, found a lower state at 7 of their 183 stable charges (4%).", "definitions": "Couplings are for H = S·A·I, with the state's whole spin S, and include the sign of the isotope's magnetic moment. The isotropic part a is the contact term. The axial part b is half of the dipolar principal value of largest size, so an axial tensor has a + 2b along its axis and a − b across it. At g = 2, 28.0 MHz splits a line by 1 mT. Vzz is the electric field gradient's principal value of largest size, and η is |Vxx − Vyy|/|Vzz|. In the methods other than HSE06, b and Vzz are from the principal values whose axes lie nearest to HSE06's. An atom's spin is the net spin, in electrons, of all the space that is nearer to it than to any other atom, so a vacancy's is shared among its neighbours. The parts by angular momentum are those within its PAW sphere, which misses much of a diffuse orbital and can take in some of a neighbour's. Places are in Å from the defect's middle. They and the axes are in the Cartesian frame of the primitive cell below. A small v is a vacancy.", "structure_in_HSE06": {"in_words": "One N lies on a 2-fold site of O, with 2 Si at 1.70 to 1.71 Å.", "atoms_as_element_x_y_z_spin": ["N 0.00 0.00 0.00 0.88", "Si 0.51 -1.51 0.60 0.01", "Si -1.03 0.55 -1.24 0.01"]}, "spin_on_all_atoms_by_element": {"HSE06": {"N": 0.88, "O": 0.1, "Si": 0.02}, "DD-PBE0": {"N": 0.9, "O": 0.08, "Si": 0.02}, "r²SCAN": {"N": 0.87, "O": 0.12, "Si": 0.01}, "PBEsol": {"N": 0.81, "O": 0.17, "Si": 0.02}}, "isotopes": {"¹⁴N": {"I": "1", "γ/2π_MHz/T": 3.078, "Q_barn": 0.02044, "natural_abundance_percent": 99.632, "tests_on_radicals": {"with s-like spin": {"all_electron_a_in_HSE06_MHz": 127, "VASP's_error_percent": {"HSE06": 2, "r²SCAN": 13, "PBEsol": 5}}, "with pure p spin": {"all_electron_a_in_HSE06_MHz": 26.2, "VASP's_error_percent": {"HSE06": 6, "r²SCAN": 67, "PBEsol": 22}}, "VASP's_error_in_b_in_HSE06_percent": 3}}, "²⁹Si": {"I": "1/2", "γ/2π_MHz/T": -8.465, "natural_abundance_percent": 4.6832, "tests_on_radicals": {"with s-like spin": {"all_electron_a_in_HSE06_MHz": -416, "VASP's_error_percent": {"HSE06": 1, "r²SCAN": -5, "PBEsol": 2}}, "with pure p spin": {"all_electron_a_in_HSE06_MHz": -145, "VASP's_error_percent": {"HSE06": 3, "r²SCAN": -15, "PBEsol": 8}}, "VASP's_error_in_b_in_HSE06_percent": -1}}, "¹⁷O": {"I": "5/2", "γ/2π_MHz/T": -5.774, "Q_barn": -0.0256, "natural_abundance_percent": 0.038, "tests_on_radicals": {"with s-like spin": {"all_electron_a_in_HSE06_MHz": -275, "VASP's_error_percent": {"HSE06": 3, "r²SCAN": 15, "PBEsol": 6}}, "with pure p spin": {"all_electron_a_in_HSE06_MHz": -58.8, "VASP's_error_percent": {"HSE06": 5, "r²SCAN": 69, "PBEsol": 19}}, "VASP's_error_in_b_in_HSE06_percent": 2}}}, "about_the_shells": "No symmetry was imposed on the runs. The approximate point group has those of the crystal's operations that keep the nearby atoms within 0.07 Å (0.2 Å in a flexible network, if its bonds match), and the main spins and their couplings within 15%, in HSE06 or on a mesh if one was run. Spins and tensors are averaged over it, since the supercell and its k-point often have less symmetry than the defect. Where they split like nuclei by more than that, the group found is too low. A shell is the nuclei of one element that lie about as far from the defect's middle and whose principal values match within about 5% of the largest, by symmetry or by chance. Its values are their mean, and its place, neighbours and axis are those of one of them. Only the defect's own atoms, those with the most spin and the most strongly coupled are given, and none that lies nearly as close to the defect's image in the next cell. The values are for one frozen structure, whose spin can be gathered on fewer atoms than ESR finds. A real centre that hops or tunnels between like distortions shows their average, and one on another of the host's sites may differ.", "approximate_point_group": "C1", "shells": [{"nucleus": "¹⁴N", "count": 1, "role": "the defect's own and the one with the most spin in HSE06", "place_Å": "0.00 0.00 0.00", "neighbours": "2 Si at 1.70 to 1.71 Å", "spin_on_each_atom": {"HSE06": 0.88, "DD-PBE0": 0.901, "r²SCAN": 0.866, "PBEsol": 0.814}, "spin_in_its_sphere_in_HSE06": {"s": 0.019, "p": 0.545}, "isotropic_a_MHz": {"HSE06": 23.2, "DD-PBE0": 26.7, "r²SCAN": 47.9, "PBEsol": 17.1}, "core's_part_of_a_in_HSE06_MHz": -39.0, "axial_b_MHz": {"HSE06": 39.9, "DD-PBE0": 40.4, "r²SCAN": 39.8, "PBEsol": 36.7}, "principal_values_in_HSE06_MHz": [103, -17.1, -16.2], "axis_of_b_in_HSE06": "0.77 0.05 -0.63", "quadrupole_coupling_eQVzz/h_MHz": {"HSE06": 5.88, "DD-PBE0": 5.96, "r²SCAN": 5.8, "PBEsol": 5.44}, "η_in_HSE06": 0.57}, {"nucleus": "²⁹Si", "count": 2, "place_Å": "0.51 -1.51 0.60", "from_the_nearest_atom_with_the_most_spin_Å": 1.7, "neighbours": "3 O at 1.61 to 1.62 Å and 1 N at 1.70 Å", "spin_on_each_atom": {"HSE06": 0.009, "DD-PBE0": 0.009, "r²SCAN": 0.005, "PBEsol": 0.008}, "spin_in_its_sphere_in_HSE06": {"s": -0.004, "p": -0.006, "d": 0.007}, "isotropic_a_MHz": {"HSE06": 38.4, "DD-PBE0": 41.6, "r²SCAN": 41.2, "PBEsol": 34.7}, "axial_b_MHz": {"HSE06": -0.75, "DD-PBE0": -0.86, "r²SCAN": -0.77, "PBEsol": -0.67}, "principal_values_in_HSE06_MHz": [39.9, 38.4, 36.8]}, {"nucleus": "¹⁷O", "count": 1, "place_Å": "-0.08 1.14 -2.40", "from_the_nearest_atom_with_the_most_spin_Å": 2.66, "neighbours": "2 Si at 1.61 Å", "spin_on_each_atom": {"HSE06": 0.025, "DD-PBE0": 0.021, "r²SCAN": 0.031, "PBEsol": 0.041}, "spin_in_its_sphere_in_HSE06": {"s": 0.002, "p": 0.021}, "isotropic_a_MHz": {"HSE06": -12.0, "DD-PBE0": -12.4, "r²SCAN": -13.8, "PBEsol": -10.7}, "core's_part_of_a_in_HSE06_MHz": 3.48, "axial_b_MHz": {"HSE06": -4.74, "DD-PBE0": -3.99, "r²SCAN": -5.74, "PBEsol": -7.03}, "principal_values_in_HSE06_MHz": [-21.5, -7.37, -7.16], "axis_of_b_in_HSE06": "0.50 -0.41 0.76", "quadrupole_coupling_eQVzz/h_MHz": {"HSE06": -5.2, "DD-PBE0": -5.33, "r²SCAN": -4.92, "PBEsol": -4.8}, "η_in_HSE06": 0.2}, {"nucleus": "¹⁷O", "count": 1, "place_Å": "-0.52 -1.97 1.75", "from_the_nearest_atom_with_the_most_spin_Å": 2.69, "neighbours": "2 Si at 1.61 Å", "spin_on_each_atom": {"HSE06": 0.032, "DD-PBE0": 0.027, "r²SCAN": 0.039, "PBEsol": 0.049}, "spin_in_its_sphere_in_HSE06": {"s": 0.001, "p": 0.028}, "isotropic_a_MHz": {"HSE06": -3.27, "DD-PBE0": -4.61, "r²SCAN": -4.62, "PBEsol": -0.99}, "core's_part_of_a_in_HSE06_MHz": 4.91, "axial_b_MHz": {"HSE06": -6.21, "DD-PBE0": -5.37, "r²SCAN": -7.3, "PBEsol": -8.43}, "principal_values_in_HSE06_MHz": [-15.7, 2.97, 2.92], "axis_of_b_in_HSE06": "-0.10 0.86 -0.50", "quadrupole_coupling_eQVzz/h_MHz": {"HSE06": -5.29, "DD-PBE0": -5.42, "r²SCAN": -5.0, "PBEsol": -4.89}, "η_in_HSE06": 0.33}, {"nucleus": "¹⁷O", "count": 1, "place_Å": "-1.99 1.67 -0.59", "from_the_nearest_atom_with_the_most_spin_Å": 2.67, "neighbours": "2 Si at 1.61 to 1.62 Å", "spin_on_each_atom": {"HSE06": 0.018, "DD-PBE0": 0.015, "r²SCAN": 0.022, "PBEsol": 0.03}, "spin_in_its_sphere_in_HSE06": {"p": 0.016}, "isotropic_a_MHz": {"HSE06": -2.13, "DD-PBE0": -2.75, "r²SCAN": -2.83, "PBEsol": -0.82}, "core's_part_of_a_in_HSE06_MHz": 2.75, "axial_b_MHz": {"HSE06": -3.73, "DD-PBE0": -3.16, "r²SCAN": -4.53, "PBEsol": -5.37}, "principal_values_in_HSE06_MHz": [-9.58, 1.7, 1.5], "axis_of_b_in_HSE06": "-0.35 0.72 -0.60", "quadrupole_coupling_eQVzz/h_MHz": {"HSE06": -5.18, "DD-PBE0": -5.29, "r²SCAN": -4.89, "PBEsol": -4.82}, "η_in_HSE06": 0.16}, {"nucleus": "¹⁷O", "count": 1, "place_Å": "1.98 -1.34 1.23", "from_the_nearest_atom_with_the_most_spin_Å": 2.69, "neighbours": "2 Si at 1.61 Å", "spin_on_each_atom": {"HSE06": 0.005, "DD-PBE0": 0.004, "r²SCAN": 0.005, "PBEsol": 0.008}, "spin_in_its_sphere_in_HSE06": {"p": 0.004}, "isotropic_a_MHz": {"HSE06": -2.25, "DD-PBE0": -1.92, "r²SCAN": -2.37, "PBEsol": -2.59}, "core's_part_of_a_in_HSE06_MHz": 0.58, "axial_b_MHz": {"HSE06": -1.12, "DD-PBE0": -0.98, "r²SCAN": -1.32, "PBEsol": -1.5}, "principal_values_in_HSE06_MHz": [-4.48, -1.37, -0.89], "axis_of_b_in_HSE06": "0.12 -0.57 0.81", "quadrupole_coupling_eQVzz/h_MHz": {"HSE06": -5.34, "DD-PBE0": -5.44, "r²SCAN": -5.07, "PBEsol": -5.02}, "η_in_HSE06": 0.26}, {"nucleus": "¹⁷O", "count": 1, "place_Å": "0.56 -2.62 -0.57", "from_the_nearest_atom_with_the_most_spin_Å": 2.74, "neighbours": "2 Si at 1.61 to 1.62 Å", "spin_on_each_atom": {"HSE06": 0.008, "DD-PBE0": 0.006, "r²SCAN": 0.011, "PBEsol": 0.015}, "spin_in_its_sphere_in_HSE06": {"p": 0.007}, "isotropic_a_MHz": {"HSE06": -0.15, "DD-PBE0": -0.15, "r²SCAN": -0.61, "PBEsol": 0.43}, "core's_part_of_a_in_HSE06_MHz": 1.28, "axial_b_MHz": {"HSE06": -1.79, "DD-PBE0": -1.51, "r²SCAN": -2.27, "PBEsol": -2.69}, "principal_values_in_HSE06_MHz": [-3.74, 1.86, 1.41], "axis_of_b_in_HSE06": "0.31 0.90 -0.29", "quadrupole_coupling_eQVzz/h_MHz": {"HSE06": -5.26, "DD-PBE0": -5.37, "r²SCAN": -4.98, "PBEsol": -4.92}, "η_in_HSE06": 0.13}, {"nucleus": "¹⁷O", "count": 1, "place_Å": "-1.97 -0.59 -1.89", "from_the_nearest_atom_with_the_most_spin_Å": 2.79, "neighbours": "2 Si at 1.61 Å", "spin_on_each_atom": {"HSE06": 0.002, "DD-PBE0": 0.001, "r²SCAN": 0.002, "PBEsol": 0.004}, "spin_in_its_sphere_in_HSE06": {"p": 0.002}, "isotropic_a_MHz": {"HSE06": 1.03, "DD-PBE0": 1.11, "r²SCAN": 1.08, "PBEsol": 1.38}, "core's_part_of_a_in_HSE06_MHz": 0.29, "axial_b_MHz": {"HSE06": -0.63, "DD-PBE0": -0.53, "r²SCAN": -0.78, "PBEsol": -1.01}, "principal_values_in_HSE06_MHz": [1.95, 1.37, -0.23], "axis_of_b_in_HSE06": "-0.23 -0.14 0.96", "quadrupole_coupling_eQVzz/h_MHz": {"HSE06": -5.34, "DD-PBE0": -5.44, "r²SCAN": -5.08, "PBEsol": -5.04}, "η_in_HSE06": 0.23}], "agreement_between_methods": {"about": "Each is against HSE06. The overlap is 1 − Σ|s − s′|/Σ(|s| + |s′|) over all atoms, and is 1 where their spins are the same. The counts and the mean are over the shells above that have a principal value of 5 MHz or more in HSE06, and the mean is of the changes' sizes, in the principal value whose axis lies nearest to that of HSE06's largest.", "DD-PBE0": {"overlap_of_the_atoms'_spins": 0.98, "shells_with_the_same_sign_of_a": "5 of 5", "same_strongest_shell": true, "mean_change_in_the_largest_principal_value_percent": 5}, "r²SCAN": {"overlap_of_the_atoms'_spins": 0.98, "shells_with_the_same_sign_of_a": "5 of 5", "same_strongest_shell": true, "mean_change_in_the_largest_principal_value_percent": 19}, "PBEsol": {"overlap_of_the_atoms'_spins": 0.93, "shells_with_the_same_sign_of_a": "5 of 5", "same_strongest_shell": true, "mean_change_in_the_largest_principal_value_percent": 14}}, "host_crystal": {"space_group": "P3_221", "primitive_cell_Å": ["4.9192 0.0000 0.0000", "-2.4596 4.2602 0.0000", "0.0000 0.0000 5.4160"], "supercell_matrix": [[-2, 1, 0], [-2, -3, 0], [2, 1, 2]], "nearest_image_Å": 13}, "run_times": ["a rough start in PBEsol or PBEsol+U, an HSE06 relaxation, and the couplings in HSE06 and then in the three other methods, in VASP (144 atoms): 4,328 s on 16 vCPUs (AMD EPYC)."]}